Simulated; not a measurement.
{"formula": "BaRh2Si9", "space_group": "C2/c", "property": "point defect", "of": {"defect": "In on Si's site", "site": ["Si", "8f", 0.0006, 0.3402, 0.5248]}, "method": {"name": "r²SCAN supercell at one k-point, searched from several starting structures in PBEsol, corrected for its size, and set against HSE06's band edges", "program": "VASP 6.6.1, with our DFT code for the band edges and the permittivity, and pydefect 0.10.1 for the correction", "known_error": "Twenty-four acceptors' levels were 0.26 eV from measured ones on average, and mostly too deep; formation energies were 0.5 eV off for Schottky and Frenkel pairs, nearly all in halides, and a like calculation of neutral oxygen vacancies was 0.8 eV off."}, "notes": ["This method can miss carriers that trap themselves on low-spin Co in its oxides, so it may miss one on Rh here, and a shallow level may in truth be deep.", "Only the nearest neighbours are listed, so longer bonds may be left out.", "The remaining notes are on the crystal's structure and ground state.", "In an intermetallic compound, boride, carbide or silicide of a transition metal, the gap in r²SCAN can be too wide as well as too narrow."], "structure": {"cell": {"a": 6.235, "b": 21.366, "c": 6.249, "beta": 90.36}, "sites": [["Ba", "4e", 0, 0.1869, 0.25], ["Rh", "4e", 0, 0.569, 0.25], ["Rh", "4e", 0, 0.9318, 0.25], ["Si", "4e", 0, 0.7504, 0.25], ["Si", "8f", 0.0006, 0.3402, 0.5248], ["Si", "8f", 0.1264, 0.0435, 0.1113], ["Si", "8f", 0.128, 0.4555, 0.3889], ["Si", "8f", 0.2267, 0.159, 0.7528]], "relaxed_in": "r²SCAN", "starting_structure": "a calculated one from the Materials Project"}, "values": {"host_band_gap_eV": 0.34, "stable_charges": [0, -1], "transition_levels": [{"charges": "0/-1", "above_valence_band_eV": 0.0, "below_conduction_band_eV": 0.34, "kind": "shallow acceptor"}], "formation_energy_with_fermi_level_at_valence_band_top_eV": {"0": 1.7, "-1": 1.7}, "formation_energy_with_fermi_level_in_mid_gap_eV": 1.53, "growth_for_these_energies": {"favours_the_defect": "most", "chemical_potentials_from_elements_at_0_K_eV": {"In": -0.3, "Si": 0.0}, "in_equilibrium_with": ["the phases into which the crystal would decompose, in its place", "elemental Si", "solid BaSi₂ from the Materials Project", "solid BaIn₄ from the Materials Project"]}}, "ground_state": {"method": "r²SCAN", "program": "our DFT code", "energy_above_hull_meV_per_atom": 11, "magnetic_order": "none"}, "notes_on_the_results": {"notes": ["Charges from +1 to −1 were calculated, in a supercell of 96 atoms whose images lie 12.5 Å apart. There, at one mean-value k-point, away from Γ, VASP relaxed ten defect structures with PBEsol, and then, with r²SCAN, the best at each charge that the defect held. A relaxation stops, often at its first step in the second functional, once it is predicted to gain under 4 meV more in the first or 8 meV in the second, and that gain is counted. One that runs out of steps may have up to 50 meV left. The size correction (after Kumagai and Oba) uses a static permittivity of 30 to 45 by axis, from our DFT code's perturbation theory with r²SCAN. That functional gives this crystal a direct gap of only 0.30 eV, so the permittivity is a rough one, from a coarse k-mesh that avoids the points of high symmetry. Of three sites it is on the one that is lowest at a charge of −1, by 0.01 and 0.25 eV in PBEsol. Its other charges were started only there, and on another site its levels may differ. Of the five sites that Si has, only three were calculated.", "Aligned by the mean electrostatic potential, HSE06's valence-band top lies 0.20 eV below r²SCAN's, and its conduction-band bottom level with r²SCAN's, whose gap is 0.14 eV with the supercell's settings. Unless it is said below, a deep level stays put while those edges move, so its depth changes by that edge's shift.", "The level (0/−1) is shallow: no deeper state of its hole was found by a search that began in PBEsol, and a hydrogen-like model with a calculated band mass of 0.33 free-electron masses binds it by under 0.01 eV.", "At a charge of −1, it has 5 Si at 2.52 to 2.88 Å and 1 Rh at 2.67 Å, where Si had 5 Si at 2.39 to 2.81 Å and 1 Rh at 2.40 Å.", "These energies put the crystal 11 meV per atom above its competing phases of other formulas, which is within the functional's error, so it is taken as level with them, which narrows the chemical potentials' range or fixes them."]}, "run_times": {"this_property": ["Our DFT code, r²SCAN single point (24 atoms, 24 k-points): 6 s on 4 vCPUs (AMD EPYC 9R45).", "Our DFT code, HSE06 single point with band energies, 3 runs (24 atoms, 36 k-points): from 2.4 min (bands at 5 k-points) to 3.9 min (bands at 10 k-points) on 32 vCPUs, summing to 8.8 min.", "Our DFT code, r²SCAN single point with band energies (24 atoms, 48 k-points, bands at 4 k-points): 24 s on 4 vCPUs (Intel Xeon Platinum 8375C).", "Our DFT code, r²SCAN DFPT permittivity and Born charges with their ground state (24 atoms, 36 k-points): 35 min on 4 vCPUs (Intel Xeon).", "Our DFT code, r²SCAN DFPT Γ-point phonons with their ground state (24 atoms, 36 k-points): 3.8 min on one H100 GPU.", "pydefect, finite-size charge corrections, 9 runs: 2 to 3 s each on 4 vCPUs, summing to 20 s.", "Its runs, timed or not, include those on the perfect crystal, and any on an element, but not those behind its hull of competing phases."]}}